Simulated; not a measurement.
{"formula": "Ta14W", "space_group": "P4_2/mnm", "property": "electric field gradients and quadrupole couplings", "method": {"name": "r²SCAN", "program": "dft", "known_error": "In our tests on 74 crystals, 83 quadrupole couplings of various elements lay typically 10% from the measured ones, and within 25% four times in five, though small ones can be far off."}, "notes": ["The gradients are for atoms at rest. Vzz is the tensor's principal value of largest size. A coupling is the size of eQVzz/h, for the isotope's tabulated quadrupole moment Q (Stone, IAEA, INDC(NDS)-0833, 2021). A site's number counts its element's sites in the structure's order.", "Spin–orbit coupling is left out, which can move the gradients at and beside Ta and W. In our tests it moved some heavy elements' by next to nothing, and Bi's in Bi₂Se₃ by over half.", "We haven't compared a gradient at W with measurement, so the known error doesn't cover it."], "caution": "Some of these results are doubtful; see the notes after them.", "structure": {"cell": {"a": 10.158, "c": 5.315}, "sites": [["Ta", "4f", 0.3961, 0.3961, 0], ["Ta", "8i", 0.0666, 0.7412, 0], ["Ta", "8i", 0.1287, 0.465, 0], ["Ta", "8j", 0.1803, 0.1803, 0.2511], ["W", "2a", 0, 0, 0]], "relaxed_in": "r²SCAN", "starting_structure": "a calculated one from the Open Quantum Materials Database"}, "values": {"sites": {"Ta1": {"Vzz_1e21_V_per_m2": -8.87, "asymmetry": 0.14, "Vzz_axis": "along c", "isotope": "181Ta", "quadrupole_coupling_size_MHz": 680, "highest_NQR_line_MHz": 145}, "Ta2": {"Vzz_1e21_V_per_m2": 9.08, "asymmetry": 0.57, "Vzz_axis": "at right angles to c", "isotope": "181Ta", "quadrupole_coupling_size_MHz": 696, "highest_NQR_line_MHz": 144}, "Ta3": {"Vzz_1e21_V_per_m2": 14.3, "asymmetry": 0.42, "Vzz_axis": "at right angles to c (towards a neighbouring Ta)", "isotope": "181Ta", "quadrupole_coupling_size_MHz": 1099, "highest_NQR_line_MHz": 231}, "Ta4": {"Vzz_1e21_V_per_m2": 20.0, "asymmetry": 0.06, "Vzz_axis": "at 24° to its shortest bond (to Ta)", "isotope": "181Ta", "quadrupole_coupling_size_MHz": 1530, "highest_NQR_line_MHz": 328}, "W": {"Vzz_1e21_V_per_m2": 12.5, "asymmetry": 0.37}}}, "ground_state": {"method": "r²SCAN", "program": "dft", "energy_above_hull_meV_per_atom": 2, "magnetic_order": "none"}, "notes_on_the_results": {"notes": ["By Löwdin's projections, Ta2's d orbitals hold 4.14 electrons, and dxy + dx²−y² − (dxz + dyz)/2 − dz² is −0.04, with z along the axis of Vzz; Ta3's d orbitals hold 4.07 electrons, and dxy + dx²−y² − (dxz + dyz)/2 − dz² is −0.13, with z along the axis of Vzz; Ta4's d orbitals hold 4.09 electrons, and dxy + dx²−y² − (dxz + dyz)/2 − dz² is −0.08, with z along the axis of Vzz. These counts move charge from anions to cations, so they compare only between sites with like neighbours, and to about 0.03 electron. A positive imbalance makes Vzz more positive, but uneven p orbitals, which aren't counted, often outweigh it.", "At W, a coarser mesh of k-points may change the gradient by up to a quarter, or by 0.04 × 10²¹ V/m² where it is small."]}, "run_times": {"this_property": ["r²SCAN single point with electric field gradients, 2 runs (30 atoms): 32 s (90 k-points) and 35 s (180 k-points) on 16 vCPUs (Intel Xeon).", "r²SCAN single point (30 atoms, 160 k-points): 37 s on 16 vCPUs (Intel Xeon).", "Together these used 28 vCPU-minutes."]}}